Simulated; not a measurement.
{"formula": "Ag2Al2Te3S", "space_group": "C2", "property": "shifts of the vibrations at Γ with pressure", "method": {"name": "harmonic modes at Γ, from force constants by displacements in r²SCAN+rVV10, in cells with 2% less and more volume, with the shape and atoms relaxed", "program": "The DFT code, with our own scripts for the modes and their slopes", "known_error": "In our tests on 14 insulators without moments, half of 62 measured slopes, all under 10 cm⁻¹ per GPa, were met within 0.4, and nine in ten within 1.1."}, "notes": ["A Grüneisen parameter is −d ln ν/d ln V, and a slope is that times the frequency over the bulk modulus, both at zero pressure and 0 K.", "Under 50 cm⁻¹ neither a Grüneisen parameter nor a slope counts as a value, since a small error in the forces can change them much.", "In our tests, two codes' Grüneisen parameters differed by up to 0.15 for lines above 170 cm⁻¹, and mostly by up to 0.4 for those from 90 to 150, and none under 90 was compared. For a line near 90 cm⁻¹ that pressure softens fast, they were −5.9 and −4.4.", "Polar modes are taken at their transverse frequencies.", "The cell's angles change too, so the axes' changes needn't add up to the volume's.", "The values leave out spin–orbit coupling.", "The remaining notes are on the crystal's structure and ground state.", "r²SCAN+rVV10 puts Cu's and Ag's filled d levels too high, so such a compound's gap is typically 0.6 to 1.1 eV too narrow, and can close."], "values": {"highest_mode_slope_cm-1_per_GPa": 10.8, "highest_mode_gruneisen_parameter": 1.35, "least_gruneisen_parameter_of_modes_from_50_cm-1": -0.1, "modes": [{"frequency_cm-1": 26, "symmetry": "A", "allowed_in": "Raman and infrared", "gruneisen_parameter": null, "slope_cm-1_per_GPa": null, "kinetic_energy_and_motion": "Ag 63%, Te 32%"}, {"frequency_cm-1": 34, "symmetry": "B", "allowed_in": "Raman and infrared", "gruneisen_parameter": null, "slope_cm-1_per_GPa": null, "kinetic_energy_and_motion": "Ag 62%, Te 32%"}, {"frequency_cm-1": 56, "symmetry": "A", "allowed_in": "Raman and infrared", "gruneisen_parameter": 0.0, "slope_cm-1_per_GPa": 0.1, "kinetic_energy_and_motion": "Ag 78%, Te 18%"}, {"frequency_cm-1": 60, "symmetry": "B", "allowed_in": "Raman and infrared", "gruneisen_parameter": -0.1, "slope_cm-1_per_GPa": -0.1, "kinetic_energy_and_motion": "Ag 46%, Te 41%"}, {"frequency_cm-1": 80, "symmetry": "A", "allowed_in": "Raman and infrared", "gruneisen_parameter": 0.7, "slope_cm-1_per_GPa": 1.1, "kinetic_energy_and_motion": "Te 55%, Ag 34%"}, {"frequency_cm-1": 86, "symmetry": "B", "allowed_in": "Raman and infrared", "gruneisen_parameter": 0.2, "slope_cm-1_per_GPa": 0.4, "kinetic_energy_and_motion": "Ag 39%, Te 37%"}, {"frequency_cm-1": 120, "symmetry": "B", "allowed_in": "Raman and infrared", "gruneisen_parameter": 0.6, "slope_cm-1_per_GPa": 1.4, "kinetic_energy_and_motion": "Te 62%, Ag 30%"}, {"frequency_cm-1": 121, "symmetry": "A", "allowed_in": "Raman and infrared", "gruneisen_parameter": 1.4, "slope_cm-1_per_GPa": 3.4, "kinetic_energy_and_motion": "Te 64%, Ag 31%"}, {"frequency_cm-1": 126, "symmetry": "B", "allowed_in": "Raman and infrared", "gruneisen_parameter": 1.6, "slope_cm-1_per_GPa": 4.0, "kinetic_energy_and_motion": "Te 67%, Ag 30%"}, {"frequency_cm-1": 134, "symmetry": "B", "allowed_in": "Raman and infrared", "gruneisen_parameter": 1.8, "slope_cm-1_per_GPa": 4.9, "kinetic_energy_and_motion": "Te 77%, Ag 21%"}, {"frequency_cm-1": 135, "symmetry": "A", "allowed_in": "Raman and infrared", "gruneisen_parameter": 1.1, "slope_cm-1_per_GPa": 2.9, "kinetic_energy_and_motion": "Te 78%, Ag 21%"}, {"frequency_cm-1": 137, "symmetry": "A", "allowed_in": "Raman and infrared", "gruneisen_parameter": 1.8, "slope_cm-1_per_GPa": 4.8, "kinetic_energy_and_motion": "Te 65%, Ag 34%"}, {"frequency_cm-1": 200, "symmetry": "B", "allowed_in": "Raman and infrared", "gruneisen_parameter": 0.67, "slope_cm-1_per_GPa": 2.6, "kinetic_energy_and_motion": "Te 41%, S 30%, Al 28%"}, {"frequency_cm-1": 214, "symmetry": "A", "allowed_in": "Raman and infrared", "gruneisen_parameter": 2.07, "slope_cm-1_per_GPa": 8.7, "kinetic_energy_and_motion": "S 62%, Al 23%"}, {"frequency_cm-1": 216, "symmetry": "B", "allowed_in": "Raman and infrared", "gruneisen_parameter": 1.68, "slope_cm-1_per_GPa": 7.1, "kinetic_energy_and_motion": "S 88%"}, {"frequency_cm-1": 289, "symmetry": "B", "allowed_in": "Raman and infrared", "gruneisen_parameter": 1.43, "slope_cm-1_per_GPa": 8.1, "kinetic_energy_and_motion": "Al 82%, Te 18%"}, {"frequency_cm-1": 304, "symmetry": "A", "allowed_in": "Raman and infrared", "gruneisen_parameter": 1.49, "slope_cm-1_per_GPa": 8.9, "kinetic_energy_and_motion": "Al 85%, Te 15%"}, {"frequency_cm-1": 319, "symmetry": "A", "allowed_in": "Raman and infrared", "gruneisen_parameter": 1.05, "slope_cm-1_per_GPa": 6.6, "kinetic_energy_and_motion": "Al 92%"}, {"frequency_cm-1": 325, "symmetry": "B", "allowed_in": "Raman and infrared", "gruneisen_parameter": 1.16, "slope_cm-1_per_GPa": 7.4, "kinetic_energy_and_motion": "Al 91%"}, {"frequency_cm-1": 388, "symmetry": "A", "allowed_in": "Raman and infrared", "gruneisen_parameter": 0.93, "slope_cm-1_per_GPa": 7.1, "kinetic_energy_and_motion": "Al 71%, S 29%; stretches Al–S"}, {"frequency_cm-1": 405, "symmetry": "B", "allowed_in": "Raman and infrared", "gruneisen_parameter": 1.35, "slope_cm-1_per_GPa": 10.8, "kinetic_energy_and_motion": "S 54%, Al 46%; stretches Al–S"}], "bulk_modulus_GPa": 51, "percent_change_of_axes_for_1_percent_of_volume": {"a": 0.33, "b": 0.22, "c": 0.39}}, "structure": {"cell": {"a": 12.931, "b": 6.252, "c": 6.12, "beta": 116.75}, "sites": [["Ag", "4c", 0.1121, 0, 0.8313], ["Al", "4c", 0.1183, 0.4647, 0.3849], ["Te", "2a", 0, 0.7032, 0], ["Te", "4c", 0.2476, 0.2207, 0.2635], ["S", "2b", 0, 0.2751, 0.5]], "relaxed_in": "r²SCAN+rVV10", "starting_structure": "a calculated one, made by putting other elements into a structure from the Materials Project or the Crystallography Open Database and relaxing it with the learned potential PET-OMat"}, "ground_state": {"method": "r²SCAN+rVV10", "program": "dft", "energy_above_hull_meV_per_atom": 37, "magnetic_order": "none"}, "notes_on_the_results": {"notes": ["A separate calculation of its harmonic spectrum, by frozen waves, found no imaginary mode at its own wavevectors."]}, "run_times": {"this_property": ["r²SCAN+rVV10 relaxation in a fixed cell, 9 runs (8 atoms, 180 k-points): from 11 s (2 steps) to 26 s (6 steps) on 16 vCPUs (AMD EPYC), summing to 2.8 min.", "r²SCAN+rVV10 finite-difference Γ-point phonons with their ground state, 3 runs (8 atoms, 72 k-points): 59 s to 3.0 min each on 16 vCPUs, summing to 5.3 min.", "Together these used 2.2 vCPU-hours."]}}